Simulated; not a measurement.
{"formula": "ZnBeGe2N4", "space_group": "I-4", "property": "point defect", "of": {"defect": "Gd on Zn's site"}, "method": {"name": "HSE06 supercell at one k-point, with the atoms held where r²SCAN left them after a search in PBEsol, and corrected for its size, with the 4f electrons of Gd held in the core, as many as Gd³⁺ has", "program": "VASP 6.6.1, with our DFT code for the band gap and the permittivities, and pydefect 0.10.1 for the correction", "known_error": "This sort of defect wasn't checked systematically, but donors' levels deeper than 0.1 eV were 0.3 eV from measured ones on average, and anion vacancies' 0.5 eV; any level at which the 4f shell of Gd gains or loses an electron is missing, and so is any charge that needs one."}, "notes": ["Charges from +1 to −1 were calculated, in a supercell of 80 atoms whose images lie 9.7 Å apart. There, at one mean-value k-point, away from Γ, VASP relaxed eight defect structures with PBEsol, and then, with r²SCAN, the best at each charge that the defect held. A relaxation stops, often at its first step in the second functional, once it is predicted to gain under 4 meV more in the first or 8 meV in the second, and that gain is counted. One that runs out of steps may have up to 50 meV left. The size correction (after Kumagai and Oba) uses a static permittivity of 9.7 to 9.8 by axis.", "Only the nearest neighbours are listed, so longer bonds may be left out.", "The remaining notes are on the crystal's structure and ground state.", "The gap in r²SCAN is typically 20 to 30% too narrow, by our tests."], "caution": "Some of these results are doubtful; see the notes after them.", "structure": {"cell": {"a": 4.352, "c": 8.648}, "sites": [["Zn", "2a", 0, 0, 0], ["Be", "2c", 0, 0.5, 0.25], ["Ge", "2b", 0, 0, 0.5], ["Ge", "2d", 0, 0.5, 0.75], ["N", "8g", 0.2286, 0.2429, 0.3658]], "relaxed_in": "r²SCAN", "starting_structure": "a calculated one from the Open Quantum Materials Database"}, "values": {"host_band_gap_eV": 3.83, "stable_charges": [1, 0], "transition_levels": [{"charges": "+1/0", "above_valence_band_eV": 3.79, "below_conduction_band_eV": 0.04, "kind": "shallow donor"}]}, "ground_state": {"method": "r²SCAN", "program": "our DFT code", "energy_above_hull_meV_per_atom": 38, "magnetic_order": "none"}, "notes_on_the_results": {"notes": ["VASP then ran HSE06 on three of the defect's structures and on the perfect cell, with the atoms held. Those are the states that were stable in r²SCAN or might become so, and the hybrid hasn't tested any other charge. The valence-band top is the perfect cell's highest level, moved by r²SCAN's step from its k-point to the true top, and the gap of 3.8 eV is HSE06's by our DFT code.", "As the Fermi level rises through the gap, the defect's charge goes from +1 to 0. (+1/0) is shallow: no deeper state of its electron was found, and a hydrogen-like model with a calculated band mass of 0.27 free-electron masses binds it by roughly 0.039 eV. No negative state was found to be stable in the gap (though the crossing (+1/−1) lies only 0.10 eV inside the conduction band).", "Counting from the valence-band top, the study from r²SCAN's energies, in the same gap, has (+1/0) shallow, about 0.039 eV from the conduction-band bottom by a hydrogen-like model.", "At a charge of +1, it has 4 N at 2.18 Å, where Zn had 4 N at 2.00 Å.", "In HSE06 some of the charge is in a band at a charge of 0, so that state is left out.", "The 4f electrons of Gd are held in the core, so any band edge, level or trapping that they would bring is left out. At a charge of −1 the extra electrons spread widely from each of the search's usual starting structures that settled in PBEsol, whose conduction band lies too low. So two distorted starting structures were relaxed again at a k-point where that band lies 0.90 eV higher. The lowest structure that kept those electrons localised was relaxed in r²SCAN at the usual k-point, and kept them there too.", "These further numbers aren't settled. A state at a charge of 0 isn't counted, since some of the charge is in a band. If it is counted, then by HSE06's own states, at +1, 0 and −1, (+1/0) lies 0.43 eV inside the conduction band. The energy of so spread an electron depends on the cell. At its one k-point, the perfect crystal's lowest empty level lies 0.83 eV above the conduction-band bottom, and the electron gains up to 0.16 eV by exchange with itself.", "A shallow level's depth isn't the hybrid's own, since the model takes its mass and permittivity from the study in r²SCAN. HSE06 often makes so wide a gap too narrow, by a few tenths of an eV or, in the widest, by over 2 eV, so levels may lie further from one edge or both than is given, and one just inside the true gap may be missed."]}, "run_times": {"this_property": ["Our DFT code, r²SCAN single point (8 atoms, 128 k-points): 4 s on 4 vCPUs (AMD EPYC 9R45).", "Our DFT code, HSE06 single point (8 atoms, 128 k-points): 15 s on 16 vCPUs (AMD EPYC).", "Our DFT code, r²SCAN single point with band energies (8 atoms, 245 k-points, bands at 4 k-points): 8 s on 4 vCPUs (AMD EPYC).", "Our DFT code, r²SCAN DFPT Γ-point phonons, permittivity and Born charges with their ground state (8 atoms, 6×6×6 k-mesh, further k-points of its own for the field's response): 18 s on 16 vCPUs (AMD EPYC).", "pydefect, finite-size charge corrections, 13 runs: 2 to 4 s each on 4 vCPUs (AMD EPYC), summing to 29 s.", "Its runs, timed or not, include those on the perfect crystal, and the semilocal search for the defect's structures."]}}